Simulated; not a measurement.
{"formula": "Ni2MnGeO6", "space_group": "R3", "property": "effective masses", "method": {"name": "r²SCAN+U without spin–orbit coupling or phonons, as the bare bands' conductivity masses, averaged over each edge's carriers at 300 K", "program": "The DFT code and BoltzTraP2 26.3.1"}, "notes": ["A carrier's mass is the harmonic mean over directions.", "The distance to the next band is the least at one k-point, among the states within 0.1 eV of the edge.", "A density-of-states mass is that of one band with both spins which would hold as many carriers.", "The moments are held in their order, which a real crystal may have lost at 300 K. Another order, even of nearly the same energy, can halve or double a heavy mass.", "These masses can depend strongly on the U, and with the same U two codes differed by a quarter in one of our tests. Real carriers in such a crystal may hop as small polarons, which are left out.", "Coordinates of k are in the reciprocal axes of the conventional cell.", "The remaining notes are on the crystal's structure and ground state.", "In our tests on oxides, the gap in r²SCAN with a U missed measured ones by 0.5 eV on average, and was about as often too wide as too narrow.", "r²SCAN+U can choose the wrong magnetic order, or give one to a crystal that really has none."], "caution": "Some of these results are doubtful; see the notes after them.", "values": {"electron_mass_mₑ": 2.1, "electron_masses_by_direction_mₑ": {"in the ab plane": 2.8, "along c": 1.5}, "electron_density_of_states_mass_mₑ": 3.0, "effective_density_of_conduction_states_at_300_K_per_cm3": 1.3e+20, "conduction_bottom_at": "zone-boundary point k = (0, 0.5, 1)", "distance_to_the_next_conduction_band_of_its_spin_eV": 0.66, "distance_to_the_conduction_bottom_of_the_other_spin_eV": 1.04, "hole_mass_mₑ": 3.1, "hole_masses_by_direction_mₑ": {"in the ab plane": 3.4, "along c": 2.6}, "hole_density_of_states_mass_mₑ": 3.9, "effective_density_of_valence_states_at_300_K_per_cm3": 1.9e+20, "valence_top_at": "Γ", "distance_to_the_next_valence_band_of_its_spin_eV": 0.0, "distance_to_the_valence_top_of_the_other_spin_eV": 0.82}, "structure": {"cell": {"a": 4.963, "c": 13.244}, "sites": [["Ni", "3a", 0, 0, 0], ["Ni", "3a", 0, 0, 0.4997], ["Mn", "3a", 0, 0, 0.204], ["Ge", "3a", 0, 0, 0.7065], ["O", "9b", 0.0462, 0.3471, 0.7729], ["O", "9b", 0.0485, 0.6997, 0.2742]], "relaxed_in": "r²SCAN+U (U = 2.4 eV on Ni and 1.7 eV on Mn)", "starting_structure": "a calculated one from the Alexandria database"}, "ground_state": {"method": "r²SCAN+U", "program": "dft", "energy_above_hull_meV_per_atom": 79, "magnetic_order": "ferrimagnetic", "kind_of_order_is_decided_in_this_method": false}, "notes_on_the_results": {"notes": ["Two bands of one spin meet at the valence top.", "The gap of these bands, 1.02 eV, is well under HSE06's, 1.97, but HSE06 can overstate the gaps of such compounds, so either may be the nearer.", "The remaining notes are on the crystal's structure and ground state.", "The magnetic order is undecided, since the lowest states are too close to rank with confidence."], "on_the_method": {"known_error": "We have no test on magnets or on bands as narrow as its holes', whose masses depend strongly on the functional and the U, and whose real carriers often hop as small polarons."}}, "run_times": {"this_property": ["r²SCAN+U single point with band energies, 5 runs (10 atoms, 432 k-points, spin-polarised): from 19 s (bands at 125 k-points) to 40 s (bands at 299 k-points) on 16 vCPUs (AMD EPYC), summing to 2.1 min.", "BoltzTraP2, band interpolation and Boltzmann transport (10 atoms, 4 bands, 556 irreducible k-points): 13 s on 4 vCPUs (AMD EPYC).", "Together these used 34 vCPU-minutes."]}}